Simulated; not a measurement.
{"formula": "ZnGa4Sn", "space_group": "C2/m", "property": "relaxed structure and formation energy", "method": {"name": "r²SCAN", "program": "dft", "known_error": "On alloys and other crystals with few anions or none in our tests, it missed measured formation enthalpies by 0.05 eV per atom and volumes by 1.5% on average. Its competing phases and elements may have used any of our builds. Put on one zero, their energies agreed within 0.13 meV per atom in nine of ten, but about one magnetic run in fifty ended in another state."}, "notes": ["The values with spin–orbit coupling rest on a further run, with no atom moved. All the others leave it out.", "The hull is built from a list of measured and predicted phases of these elements, in the same method. Most of those were relaxed by a learned potential and then loosely by DFT, which in a few left the potential's cell as it was.", "The states at the Fermi level are averaged over about 0.1 eV.", "A label such as Ga1 counts that element's sites, in the structure's order.", "The formation energy is relative to hcp Zn, α-Ga and grey Sn.", "Our list of phases has no other structure of this formula, so none was compared.", "r²SCAN puts grey tin, the reference for Sn, about 0.1 eV per atom too far below white tin, the metal (against the real difference in Mehl et al., arXiv:2010.07168). So a metal's formation energy can be about 0.1 eV too high for each Sn atom, as our fit to measured intermetallics also finds, with a wide scatter. That changes its energy above the hull only where elemental Sn is a competing phase."], "structure": {"cell": {"a": 14.446, "b": 5.83, "c": 6.119, "beta": 111.55}, "sites": [["Zn", "4i", 0.0515, 0, 0.7334], ["Ga", "4g", 0, 0.2815, 0], ["Ga", "4i", 0.1814, 0, 0.1998], ["Ga", "8j", 0.1138, 0.28, 0.4757], ["Sn", "4i", 0.2662, 0, 0.8401]], "relaxed_in": "r²SCAN", "before_relaxation": {"source": "a calculated one from the Alexandria database", "space_group": "C2/m", "cell": {"a": 14.474, "b": 5.916, "c": 6.3, "beta": 113.69}, "sites": [["Zn", "4i", 0.0602, 0, 0.7468], ["Ga", "4g", 0, 0.275, 0], ["Ga", "4i", 0.1975, 0, 0.233], ["Ga", "8j", 0.1186, 0.2719, 0.4837], ["Sn", "4i", 0.2849, 0, 0.8816]]}}, "values": {"formation_energy_eV_per_atom": 0.147, "energy_above_hull_meV_per_atom": 147, "cohesive_energy_eV_per_atom": 2.53, "band_gap_eV": 0.0, "states_at_fermi_level_per_eV_per_atom": 0.37, "unenhanced_sommerfeld_coefficient_mJ_per_K2_per_mol_of_atoms": 0.87, "density_g_per_cm3": 6.42, "volume_Å3_per_atom": 19.97, "magnetic_order": "none", "formation_energy_with_spin_orbit_eV_per_atom": 0.148, "band_gap_with_spin_orbit_eV": 0.0, "states_at_fermi_level_with_spin_orbit_per_eV_per_atom": 0.37, "dimensions_of_bonding": 3, "is_polar": false, "nearest_neighbours_Å": {"Ga–Ga": 2.55, "Zn–Ga": 2.61, "Ga–Sn": 2.89}, "neighbours": {"Zn": "7 Ga at 2.61 to 2.79 Å, 1 Zn at 2.69 Å and 1 Sn at 2.93 Å", "Ga1": "6 Ga at 2.55 to 3.28 Å, 2 Zn at 2.61 Å and 2 Sn at 3.40 Å", "Ga2": "6 Ga (2 at 2.77, 2 at 2.95 and 2 at 3.17 Å), 1 Zn at 2.78 Å and 3 Sn (1 at 2.89 and 2 at 3.04 Å)", "Ga3": "5 Ga (3 at 2.57 to 2.77 and 2 at 3.17 to 3.26 Å), 2 Zn at 2.65 and 2.79 Å and 2 Sn at 2.98 and 3.29 Å", "Sn": "10 Ga at 2.89 to 3.65 Å, 1 Zn at 2.93 Å and 2 Sn at 3.64 Å"}, "lowest_mixture_of_other_formulas": [{"formula": "Ga", "share_of_atoms": 0.667}, {"formula": "Sn", "share_of_atoms": 0.167}, {"formula": "Zn", "share_of_atoms": 0.167}], "energy_above_that_mixture_meV_per_atom": 147}, "notes_on_the_results": {"notes": ["DFT reaches this structure both by itself and after a learned potential has taken the relaxation's first steps. No distortion of lower symmetry was looked for, except any that an order of spins or orbitals brings, so the crystal may be unstable against one.", "No moments survive from a start with parallel spins."]}, "run_times": {"relaxation_and_ground_state": ["The learned potential PET-MAD, first guess at the structure, which DFT may not use (12 atoms): 14 s on 4 vCPUs (AMD EPYC).", "r²SCAN single point, 3 runs (12 atoms): from 15 s (147 k-points, light settings) to 33 s (36 k-points, spin-polarised) on 4 vCPUs (Intel Xeon), summing to 81 s.", "r²SCAN single point (12 atoms, 147 k-points, spin-polarised, light settings): 7 s on 16 vCPUs (AMD EPYC).", "r²SCAN relaxation, 5 runs (12 atoms): from 6 s (60 k-points, 3 steps) to 41 s (384 k-points, 10 steps) on 16 vCPUs, summing to 2.0 min.", "r²SCAN single point with band energies (12 atoms, 200 k-points, bands at 294 k-points): 16 s on 16 vCPUs (AMD EPYC).", "r²SCAN single point with density of states (12 atoms, 75 k-points, 600-point k-mesh for the density of states): 12 s on 16 vCPUs (AMD EPYC).", "r²SCAN+SOC single point with density of states (12 atoms, 75 k-points, 600-point k-mesh for the density of states): 43 s on 16 vCPUs (AMD EPYC).", "Together these used 59 vCPU-minutes."]}}